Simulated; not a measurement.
{"formula": "Y2MnPt3Si4", "space_group": "P-4m2", "property": "plasma frequency and Fermi velocity", "method": {"name": "r²SCAN", "program": "The DFT code and BoltzTraP2 26.3.1", "known_error": "In our tests on 28 metals, its plasma frequencies missed the measured ones by 13% in the median and were mostly too high, most of all in the magnets Fe and FeSn, at 1.7 and 2.6 times the measured."}, "notes": ["BoltzTraP2 interpolated the bands from 1960 irreducible k-points. The sums over the Fermi surface are at 300 K, without spin–orbit coupling, averaged over magnetic domains. The plasma frequency is Drude's, unscreened. All electrons are taken to have one mean free path λ, which isn't calculated. Correlations that make electrons heavier are left out.", "These are the figures of the magnetic order that is given, and can change much with that order.", "The remaining notes are on the crystal's structure and ground state.", "r²SCAN can give a metal moments that are too large, or that the real one lacks, and can choose the wrong order."], "caution": "The crystal's structure or ground state is in some doubt; see the notes after the results.", "values": {"plasma_frequency_eV": 3.1, "rms_fermi_velocity_1e5_m_per_s": 5.0, "resistivity_times_mean_free_path_1e-16_ohm_m2": 26.7, "lowest_plasma_frequency_eV": 2.2, "highest_plasma_frequency_eV": 3.47, "resistivity_times_mean_free_path_along_best_axis_1e-16_ohm_m2": 21.5, "resistivity_times_mean_free_path_along_worst_axis_1e-16_ohm_m2": 52.2}, "structure": {"cell": {"a": 4.068, "c": 10.315}, "sites": [["Y", "2g", 0, 0.5, 0.2502], ["Mn", "1a", 0, 0, 0], ["Pt", "1b", 0.5, 0.5, 0], ["Pt", "2g", 0, 0.5, 0.6261], ["Si", "1c", 0.5, 0.5, 0.5], ["Si", "1d", 0, 0, 0.5], ["Si", "2g", 0, 0.5, 0.8591]], "relaxed_in": "r²SCAN", "starting_structure": "a calculated one from the Alexandria database"}, "ground_state": {"method": "r²SCAN", "program": "dft", "energy_above_hull_meV_per_atom": 0, "magnetic_order": "antiferromagnetic"}, "notes_on_the_results": {"notes": ["The plasma frequency is 3.47 eV in the ab plane and 2.20 along c, with a root mean square of 3.10. On their own k-mesh, these sums have 0.25 states per eV and atom at the Fermi level.", "The resistivity times λ is 21.5 × 10⁻¹⁶ Ω m² in the ab plane and 52.2 along c, with a harmonic mean of 26.7.", "The remaining notes are on the crystal's structure and ground state.", "In its magnetic order, a distortion shifts atoms by up to 0.01 Å, which is averaged out in the structure that is given."]}, "run_times": {"this_property": ["r²SCAN single point with band energies, 14 runs (20 atoms, 280 k-points, spin-polarised): from 57 s (bands at 51 k-points) to 3.5 min (bands at 320 k-points) on 16 vCPUs (AMD EPYC), summing to 33 min.", "BoltzTraP2, band interpolation and Boltzmann transport, 5 runs (20 atoms, 18 bands): from 6 s (51 irreducible k-points) to 33 s (1,960 irreducible k-points) on 4 vCPUs (AMD EPYC), summing to 60 s.", "Together these used 8.8 vCPU-hours."]}}